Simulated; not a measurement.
{"formula": "LaCoRhSi2", "space_group": "I-4m2", "property": "orbital make-up of the electronic states", "method": {"name": "r²SCAN, with Löwdin's projections of the states", "program": "our DFT code", "known_error": "In our tests on 61 crystals, our DFT code and VASP agreed within 0.05 eV on a centre and 1 point on a share nine times in ten, but another choice of orbitals often changes a share by 10 to 60% of itself, and typically moves a centre by 0.1 eV, or by 0.3 for an early metal's d and 0.7 for a metal's p."}, "notes": ["Our DFT code projects the states on free atoms' orbitals, made orthogonal by Löwdin's method, and our own script averages over energy, so counts and shares are approximate.", "A shell's centre is the mean energy of the middle 80% of its filled states, over all its element's atoms, and its marks are the means around their 10% and 90% points. Its count includes its share of the bonds, so a formally empty shell has one too.", "Energies are from the Fermi level, and states are counted down to −12 eV, or −17 for La 5d and Si 3p. A shell may have gaps between its marks, so its centre is a mean and needn't be a level. Weight in a distant band can pull a mark far out, and the centre too.", "Densities of states are of both spins, and are converged to about 5%, except beside narrow peaks and in dips. Those at the Fermi level are averaged over about 0.1 eV, so beside a steep edge they take in its tail.", "The rest of the states lies in shells that aren't named, such as most elements' outer s, or in no orbital, as between the atoms. Most metals' empty p shells aren't projected on, so their neighbours' counts and shares take in part of that weight.", "The d shell of La is wide enough to take in part of the neighbours' states, so its weight in the filled states and at the Fermi level can be too high.", "The f shell of La is empty in the free atom, so its count is mixed in from other states, and its weight in the filled states and at the Fermi level depends much on the projection.", "The remaining notes are on the crystal's structure and ground state.", "r²SCAN puts the magnetic metals Cr, Fe and Co too low in energy beside many of their compounds, so one that has been made can seem unstable, most of all where that element is among its competing phases."], "caution": "The crystal's structure or ground state is in some doubt; see the notes after the results.", "structure": {"cell": {"a": 4.121, "c": 10.06}, "sites": [["La", "2a", 0, 0, 0], ["Co", "2c", 0, 0.5, 0.25], ["Rh", "2d", 0, 0.5, 0.75], ["Si", "4e", 0, 0, 0.3641]], "relaxed_in": "r²SCAN", "starting_structure": "a calculated one from the Alexandria database"}, "values": {"filled_shells": {"La 5d": {"electrons_per_atom": 2.2, "centre_eV": -2.85, "lower_mark_eV": -8.0, "upper_mark_eV": -0.3}, "La 4f": {"electrons_per_atom": 0.2, "centre_eV": -2.12, "lower_mark_eV": -5.5, "upper_mark_eV": -0.3}, "Co 3d": {"electrons_per_atom": 7.9, "centre_eV": -1.99, "lower_mark_eV": -3.7, "upper_mark_eV": -0.8}, "Rh 4d": {"electrons_per_atom": 8.4, "centre_eV": -3.32, "lower_mark_eV": -5.3, "upper_mark_eV": -1.4}, "Si 3p": {"electrons_per_atom": 2.9, "centre_eV": -3.41, "lower_mark_eV": -6.4, "upper_mark_eV": -0.9}}, "states_at_the_fermi_level_per_eV_per_atom": 0.54, "mean_states_per_eV_per_atom_in_ranges_from_the_fermi_level": {"−1.5 to 0 eV": 0.76, "−0.3 to 0 eV": 0.67, "0 to 0.3 eV": 0.54, "0 to 1.5 eV": 0.54}, "shares_at_the_fermi_level_percent": {"La 5d": 25, "Co 3d": 24, "Si 3p": 22, "Rh 4d": 16, "La 4f": 3, "the rest": 10}, "states_at_the_fermi_level_per_eV_per_atom_of_its_element": {"La 5d": 0.68, "La 4f": 0.07, "Co 3d": 0.65, "Rh 4d": 0.42, "Si 3p": 0.3}}, "ground_state": {"method": "r²SCAN", "program": "our DFT code", "energy_above_hull_meV_per_atom": 17, "magnetic_order": "antiferromagnetic"}, "notes_on_the_results": {"notes": ["Within 1.5 eV of the Fermi level the density of states, per eV and atom and averaged over about 0.1 eV, is highest (1.22) at −1.10 eV. Within 1.5 eV of the Fermi level it is lowest (0.36) at the upper end of that range.", "The remaining notes are on the crystal's structure and ground state.", "Only some starts reach its moments, and DFT often gives such a metal moments that the real one lacks, so this one's may not be real."]}, "run_times": {"this_property": ["Our DFT code, r²SCAN single point with density of states (10 atoms, 294 k-points, 1,859-point k-mesh for the density of states, spin-polarised): 2.0 min on 16 vCPUs (AMD EPYC)."]}}